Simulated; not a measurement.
{"formula": "Mg2Zn5Ga4", "space_group": "Immm", "property": "plasma frequency and Fermi velocity", "method": {"name": "r²SCAN", "program": "The DFT code and BoltzTraP2 26.3.1", "known_error": "In our tests on 28 metals, its plasma frequencies missed the measured ones by 13% in the median and were mostly too high, most of all in the magnets Fe and FeSn, at 1.7 and 2.6 times the measured."}, "notes": ["BoltzTraP2 interpolated the bands from 4426 irreducible k-points. The sums over the Fermi surface are at 300 K, without spin–orbit coupling. The plasma frequency is Drude's, unscreened. All electrons are taken to have one mean free path λ, which isn't calculated. Correlations that make electrons heavier are left out."], "values": {"plasma_frequency_eV": 5.06, "rms_fermi_velocity_1e5_m_per_s": 7.98, "resistivity_times_mean_free_path_1e-16_ohm_m2": 16.4, "lowest_plasma_frequency_eV": 4.97, "highest_plasma_frequency_eV": 5.13, "resistivity_times_mean_free_path_along_best_axis_1e-16_ohm_m2": 15.1, "resistivity_times_mean_free_path_along_worst_axis_1e-16_ohm_m2": 17.4}, "structure": {"cell": {"a": 4.842, "b": 7.776, "c": 10.258}, "sites": [["Mg", "4g", 0, 0.2009, 0], ["Zn", "2b", 0, 0.5, 0.5], ["Zn", "8m", 0.2491, 0, 0.3704], ["Ga", "8l", 0, 0.294, 0.3081]], "relaxed_in": "r²SCAN", "starting_structure": "a calculated one from the Alexandria database"}, "ground_state": {"method": "r²SCAN", "program": "dft", "energy_above_hull_meV_per_atom": 90, "magnetic_order": "none"}, "notes_on_the_results": {"notes": ["The plasma frequency is 5.13 eV along a, 5.09 along c and 4.97 along b, with a root mean square of 5.06. On their own k-mesh, these sums have 0.27 states per eV and atom at the Fermi level.", "The resistivity times λ is 15.1 × 10⁻¹⁶ Ω m² along c, 17.0 along a and 17.4 along b, with a harmonic mean of 16.4."]}, "run_times": {"this_property": ["r²SCAN single point with band energies, 10 runs (11 atoms, 256 k-points): from 9 s (bands at 71 k-points) to 59 s (bands at 2,213 k-points) on 16 vCPUs (AMD EPYC), summing to 3.9 min.", "BoltzTraP2, band interpolation and Boltzmann transport, 4 runs (11 atoms): from 8 s (4 bands, 71 irreducible k-points) to 14 s (5 bands, 1,408 irreducible k-points) on 4 vCPUs (AMD EPYC), summing to 42 s.", "BoltzTraP2, band interpolation and Boltzmann transport (11 atoms, 5 bands, 4,426 irreducible k-points): 88 s on 32 vCPUs (AMD EPYC).", "Together these used 1.9 vCPU-hours."]}}